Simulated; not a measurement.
{"formula": "Ag4AuGa3", "space_group": "I4/mmm", "property": "relaxed structure and formation energy", "method": {"name": "r²SCAN", "program": "dft", "known_error": "On alloys and other crystals with few anions or none in our tests, it missed measured formation enthalpies by 0.05 eV per atom and volumes by 1.5% on average. Its competing phases and elements may have used any of our builds. Put on one zero, their energies agreed within 0.13 meV per atom in nine of ten, but about one magnetic run in fifty ended in another state."}, "notes": ["A learned potential took the relaxation's first steps, and DFT finished it. No distortion of lower symmetry was looked for, except any that an order of spins or orbitals brings, so the crystal may be unstable against one.", "The values with spin–orbit coupling rest on a further run, with no atom moved. All the others leave it out.", "The hull is built from a list of measured and predicted phases of these elements, in the same method. Most of those were relaxed by a learned potential and then loosely by DFT, which in a few left the potential's cell as it was.", "In our tests the cohesive energies of 22 transition metals missed by 0.4 eV per atom on average, and a compound carries its elements' errors in proportion.", "The states at the Fermi level are averaged over about 0.1 eV.", "A label such as Ga1 counts that element's sites, in the structure's order.", "The formation energy is relative to fcc Ag, fcc Au and α-Ga.", "Our list of phases has no other structure of this formula, so none was compared."], "values": {"formation_energy_eV_per_atom": 0.015, "energy_above_hull_meV_per_atom": 107, "cohesive_energy_eV_per_atom": 2.91, "band_gap_eV": 0.0, "states_at_fermi_level_per_eV_per_atom": 0.3, "unenhanced_sommerfeld_coefficient_mJ_per_K2_per_mol_of_atoms": 0.71, "density_g_per_cm3": 10.25, "volume_Å3_per_atom": 16.96, "magnetic_order": "none", "formation_energy_with_spin_orbit_eV_per_atom": 0.014, "band_gap_with_spin_orbit_eV": 0.0, "states_at_fermi_level_with_spin_orbit_per_eV_per_atom": 0.3, "dimensions_of_bonding": 3, "is_polar": false, "nearest_neighbours_Å": {"Ag–Ag": 2.84, "Au–Ga": 2.84, "Ga–Ga": 2.84}, "neighbours": {"Ag": "4 Ag at 2.84 Å, 6 Ga (2 at 2.87, 2 at 2.88 and 2 at 2.94 Å) and 2 Au at 2.94 Å [cuboctahedron]", "Au": "4 Ga at 2.84 Å and 8 Ag at 2.94 Å [cuboctahedron]", "Ga1": "4 Au at 2.84 Å and 8 Ag at 2.94 Å [cuboctahedron]", "Ga2": "4 Ga at 2.84 Å and 8 Ag (4 at 2.87 and 4 at 2.88 Å) [cuboctahedron]"}, "lowest_mixture_of_other_formulas": [{"formula": "Ag7Ga2", "space_group": "P-62m", "share_of_atoms": 0.562, "formation_energy_eV_per_atom": -0.014, "structure_is_by_analogy": true}, {"formula": "AuGa2", "space_group": "Fm-3m", "share_of_atoms": 0.375, "formation_energy_eV_per_atom": -0.225, "structure_is_from": "the Materials Project"}, {"formula": "Ag", "share_of_atoms": 0.062}], "energy_above_that_mixture_meV_per_atom": 107}, "structure": {"cell": {"a": 4.012, "c": 16.86}, "sites": [["Ag", "8g", 0, 0.5, 0.1278], ["Au", "2a", 0, 0, 0], ["Ga", "2b", 0, 0, 0.5], ["Ga", "4e", 0, 0, 0.2495]], "relaxed_in": "r²SCAN", "before_relaxation": {"source": "a calculated one from the Alexandria database", "space_group": "I4/mmm", "cell": {"a": 4.128, "c": 16.541}, "sites": [["Ag", "8g", 0, 0.5, 0.1278], ["Au", "2a", 0, 0, 0], ["Ga", "2b", 0, 0, 0.5], ["Ga", "4e", 0, 0, 0.2494]]}}, "notes_on_the_results": {"notes": ["No lower state came from starting with parallel spins."]}, "run_times": {"relaxation_and_ground_state": ["The learned potential PET-MAD, first guess at the structure, which DFT may not use (8 atoms): 13 s on 4 vCPUs (AMD EPYC).", "r²SCAN single point, 5 runs (8 atoms): from 9 s (243 k-points, light settings) to 18 s (675 k-points) on 4 vCPUs (Intel Xeon), summing to 64 s.", "r²SCAN relaxation (8 atoms, 243 k-points, 6 steps): 17 s on 4 vCPUs (Intel Xeon).", "r²SCAN relaxation (8 atoms, 675 k-points, 4 steps): 13 s on 16 vCPUs (Intel Xeon).", "r²SCAN single point with band energies (8 atoms, 400 k-points, bands at 157 k-points): 36 s on 4 vCPUs (Intel Xeon).", "r²SCAN single point with density of states (8 atoms, 147 k-points, 1,176-point k-mesh for the density of states): 14 s on 4 vCPUs (Intel Xeon).", "r²SCAN+SOC single point with density of states (8 atoms, 147 k-points, 1,176-point k-mesh for the density of states): 21 s on 16 vCPUs (Intel Xeon).", "Together these used 19 vCPU-minutes."]}}